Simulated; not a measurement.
{"formula": "ScMgPd", "space_group": "I4mm", "property": "Bader charges", "method": {"name": "r²SCAN, with Bader's analysis of the density", "program": "our DFT code", "known_error": "In our tests on over 100 crystals, our DFT code's and VASP's mean charges of an element differed by 0.01 e in the median, and by about 0.3 e at most, in perchlorates, where our DFT code's match a calculation with all the electrons."}, "notes": ["A Bader charge is not an oxidation state: in a salt it's usually smaller, and in an alloy it also counts how the atoms share the space.", "Our own script averages the atoms' charges, and gives any maximum of the density on a bond between two like atoms of a non-metal or metalloid to those atoms.", "Electrons between the atoms, as in an electride, count as an atom's unless the density has a maximum there."], "caution": "The crystal's structure or ground state is in some doubt; see the notes after the results.", "structure": {"cell": {"a": 3.397, "c": 9.864}, "sites": [["Sc", "2a", 0, 0, 0], ["Mg", "2a", 0, 0, 0.2961], ["Pd", "2a", 0, 0, 0.6422]], "relaxed_in": "r²SCAN", "starting_structure": "a calculated one from the Alexandria database"}, "values": {"mean_charges_e": {"Sc": 1.41, "Mg": 1.29, "Pd": -2.69}, "mean_basin_volumes_Å3": {"Sc": 12.9, "Mg": 8.5, "Pd": 35.5}}, "ground_state": {"method": "r²SCAN", "program": "our DFT code", "energy_above_hull_meV_per_atom": 49, "magnetic_order": "none"}, "notes_on_the_results": {"notes": ["The remaining notes are on the crystal's structure and ground state.", "Another structure of this formula, one built by analogy with a form of ScPdZn, in space group Cmcm, lies 47 meV per atom below the crystal."]}, "run_times": {"this_property": ["Our DFT code, r²SCAN single point with Bader charges (3 atoms, 4,000 k-points): 21 s on 4 vCPUs (Intel Xeon)."]}}